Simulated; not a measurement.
{"formula": "GeSe", "space_group": "R3m", "property": "second-order optical susceptibility", "method": {"name": "r²SCAN perturbation theory to third order, for the electrons at low frequency with the ions held", "program": "The DFT code, with our own scripts for the figures over directions", "known_error": "The error of these figures isn't known, since our tests against measurement counted no such run."}, "notes": ["The response has local fields but no excitons, and keeps r²SCAN's own gap, which is about 0.7 eV on its k-mesh, though a mesh can miss the band edges."], "caution": "Some of these results are doubtful; see the notes after them.", "structure": {"cell": {"a": 3.914, "c": 10.776}, "sites": [["Ge", "3a", 0, 0, 0], ["Se", "3a", 0, 0, 0.4569]], "relaxed_in": "r²SCAN", "starting_structure": "a calculated one from the Alexandria database"}, "values": {"powder_d_pm_per_V": null, "largest_d_with_pump_and_harmonic_polarised_alike_pm_per_V": null}, "ground_state": {"method": "r²SCAN", "program": "dft", "energy_above_hull_meV_per_atom": 68, "magnetic_order": "none"}, "notes_on_the_results": {"notes": ["This run failed a check, so its figures are only in these notes, as calculated, and aren't given as values. In r²SCAN the least direct gap is only 0.67 eV, under our limit of 0.7 eV, below which a response of third order depends strongly on the gap, and may not be converged.", "d = χ⁽²⁾/2 in pm/V, with x along a and z along c: d₃₁ = −762, d₂₂ = −735, d₃₃ = −209, and symmetry gives the rest.", "Kurtz and Perry's root mean square over orientations, as for a powder, is 929 pm/V. With the pump and its harmonic polarised alike, d reaches 1365 pm/V, at θ = 62° from z and φ = −30° from x.", "The electrons' refractive index at low frequency is 4.567 for light polarised across c and 4.330 along it. Miller's ratio, the powder's d over the cube of the mean susceptibility of 19.2, is 0.132 pm/V. The run bounds its own numerical error at 0.87 pm/V in an entry of d.", "The remaining notes are on the crystal's structure and ground state.", "Another structure of this formula, one from Alexandria in space group R-3m, lies 64 meV per atom below the crystal.", "Another structure of this formula, a measured one (COD 1528768) in space group Pnma, lies 31 meV per atom below the crystal.", "In r²SCAN, a gap as narrow as this crystal's is often half the real one, or less."]}, "run_times": {"this_property": ["r²SCAN DFPT Raman tensors and χ⁽²⁾ with their ground state (2 atoms, 6×6×6 k-mesh, 11×11×11 k-mesh for the density and further k-points of its own for the field's response): 2.8 min on 16 vCPUs (Intel Xeon)."]}}